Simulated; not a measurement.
{"material": "ZrPdGe", "space_group": "Pnma (62)", "method": "Plane-wave PAW DFT in our DFT code, on a perfect, fully ordered crystal, which may really be disordered, or stable only at another pressure or temperature. The main method, r²SCAN, relaxed it at 0 K within its space group, and searched its primitive cell for a lower electronic or magnetic state. Its Fermi surface is in r²SCAN, PBEsol, LAK (the meta-GGA of Lebeda, Aschebrock and Kümmel), HSE06 and r²SCAN with spin–orbit coupling, all from that structure and any moments, with no further search. Spin–orbit coupling is left out unless it's named. The interpolated bands were cut into sheets at a row of energies, for a thermal mean at 295 K, and Chambers's formula was summed over the electrons' semiclassical orbits on them, without magnetic breakdown. Except in any section on phonons, the scattering isn't calculated. Every state is assumed to have either the same mean free path λ or the same relaxation time, whose size then cancels from the weak-field Hall coefficient.", "definitions": "The Hall tensor R is that of E = (R B) × J, and is negative for electrons. Its mean is a third of its trace. The Hall density is 1/|eR|, from that mean, and counts the carriers only for a single round pocket. ρλ is the resistivity times an equal path, and its mean is that of the mean conductivity. The Hall mobility is the size of the mean R over the mean resistivity, so in an anisotropic metal it mixes directions. It's left out where the anisotropy is extreme, or puts it above the mobility for every choice of axes. The ballistic conductance is per area of the named plane. x lies along a, y in the plane of a and b, and z at right angles to both.", "tests": "Our tests, as shares of a Hall tensor's largest component (or of 0.5e-10 m³/C, if that is more), for assumed scattering: in the main method, finer meshes and sheets moved about 4,000 metals' tensors at 0 K by a median 0.3%, about one in 100 by over 10%, and the worst by 56%. Our own sum over the triangles stands in for the orbits where the usual sheets failed, where ρλ differs over tenfold between directions, or where the tensors at 0 and 295 K lie very far apart. In PBEsol, VASP with BoltzTraP2 repeated 131 cells of up to 8 atoms within a median 2.5% for equal paths and 5% for equal times, though a tenth were over about 20% off, and the worst 73%. The finer settings moved the mean transverse magnetoresistance at 100 T nm by a median 0.3% of itself and up to 20%, where it's over 0.001%. HSE06's k-mesh is twice as coarse as the others', and neither it nor the phonons' meshes were tested.", "lab_check": "Our Hall coefficients missed their lab check, which was fixed beforehand for equal paths. In 15 nonmagnetic compounds at room temperature, two of them silicides and none an aluminide, the main method's differed from the measured ones by a median 59%, with one sign wrong, and 5 of 14 elements' signs were wrong too. For equal times the compounds' differed by 57%, with no sign wrong. With the phonons' own scattering they differed by 39%, with no sign wrong, in the 14 that gave a value. Most of the measurements are of films or were read off figures, and three doubtful ones were left out. Other studies of three of our worst misses, which we looked for only afterwards, differ from those used by up to tenfold and lie nearer to ours, so these figures may overstate our errors up to twofold.", "series": ["Crystals in Pnma with 4 Ge, 4 Zr and 4 X in the primitive cell: Hall coefficients", "Crystals in Pnma with 4 Pd, 4 Zr and 4 X in the primitive cell: Hall coefficients"], "doubts": ["Some of these results are doubtful; see the notes after them."], "with_the_phonons'_scattering": "Its phonons weren't calculated, so its stability is unchecked too.", "Hall_coefficient_at_295_K_for_assumed_scattering_1e-10_m3_C": {"r²SCAN": {"equal_mean_free_paths": {"field along a": -278.0, "field along b": 91.1, "field along c": 94.4, "mean": -30.8}, "equal_relaxation_times": {"field along a": -270.0, "field along b": 88.5, "field along c": 96.6, "mean": -28.3}}, "PBEsol": {"equal_mean_free_paths": {"field along a": -219.0, "field along b": 80.7, "field along c": 75.5, "mean": -21.0}, "equal_relaxation_times": {"field along a": -215.0, "field along b": 73.3, "field along c": 56.1, "mean": -28.5}}, "LAK": {"equal_mean_free_paths": {"field along a": -275.0, "field along b": 96.0, "field along c": 91.0, "mean": -29.2}, "equal_relaxation_times": {"field along a": -266.0, "field along b": 92.0, "field along c": 91.0, "mean": -27.5}}, "HSE06": {"equal_mean_free_paths": {"field along a": -234.0, "field along b": 111.0, "field along c": 93.6, "mean": -9.84}, "equal_relaxation_times": {"field along a": -211.0, "field along b": 106.0, "field along c": 87.9, "mean": -5.76}}, "r²SCAN with spin–orbit coupling": {"equal_mean_free_paths": {"field along a": -293.0, "field along b": 98.7, "field along c": 93.6, "mean": -33.5}, "equal_relaxation_times": {"field along a": -257.0, "field along b": 101.0, "field along c": 105.0, "mean": -17.1}}}, "its_mean_for_equal_paths": {"sign": "All 5 methods with a value have it negative, though they share that assumption.", "range_across_methods_1e-10_m3_C": 23.7, "as_percent_of_their_mean_size": 95.0}, "from_that_mean": {"r²SCAN": {"sign": "as of electrons", "Hall_density_1e22_per_cm3": 0.203, "Hall_density_per_atom": 0.0347, "Hall_mobility_for_each_nm_of_path_cm2_V_s": 1.71}, "LAK": {"sign": "as of electrons", "Hall_density_1e22_per_cm3": 0.214, "Hall_density_per_atom": 0.0366, "Hall_mobility_for_each_nm_of_path_cm2_V_s": 1.57}, "r²SCAN with spin–orbit coupling": {"sign": "as of electrons", "Hall_density_1e22_per_cm3": 0.186, "Hall_density_per_atom": 0.0319, "Hall_mobility_for_each_nm_of_path_cm2_V_s": 1.8}}, "by_band_in_r²SCAN_for_equal_paths": {"about": "The bands near the Fermi level, upwards in energy, but for those with next to no part. Two that a screw axis sticks together on a face of the zone count as one.", "bands": [{"percent_of_the_conductivity": 44.6, "part_of_the_mean_Hall_coefficient_1e-10_m3_C": 134.0}, {"percent_of_the_conductivity": 55.4, "part_of_the_mean_Hall_coefficient_1e-10_m3_C": -165.0}]}, "magnetoresistance": {"about": "The rise of the resistivity in a field, in % and to no finer than 0.001, for equal paths. It depends only on the field times the path. A mean is over fields and currents along x, y and z. These values have no lab check.", "transverse_mean": {"r²SCAN": {"100 T nm": 5.2, "1000 T nm": 180.0}, "PBEsol": {"100 T nm": 4.7, "1000 T nm": 150.0}, "LAK": {"100 T nm": 5.5, "1000 T nm": 180.0}, "HSE06": {"100 T nm": 6.5, "1000 T nm": 210.0}, "r²SCAN with spin–orbit coupling": {"100 T nm": 5.9, "1000 T nm": 180.0}}, "longitudinal_mean": {"r²SCAN": {"100 T nm": 0.88, "1000 T nm": 15.0}, "PBEsol": {"100 T nm": 0.89, "1000 T nm": 14.0}, "LAK": {"100 T nm": 0.9, "1000 T nm": 15.0}, "HSE06": {"100 T nm": 1.0, "1000 T nm": 16.0}, "r²SCAN with spin–orbit coupling": {"100 T nm": 0.78, "1000 T nm": 8.7}}, "in_r²SCAN_at_100_T_nm": {"field along x": {"current along x": 1.2, "current along y": 5.8, "current along z": 12.0}, "field along y": {"current along x": 2.1, "current along y": 0.4, "current along z": 1.1}, "field along z": {"current along x": 5.9, "current along y": 4.0, "current along z": 1.1}}}, "Fermi_surface": {"r²SCAN": {"rho_lambda_1e-16_ohm_m2": {"along a": 224.0, "along b": 129.0, "along c": 227.0, "mean": 180.0}, "mean_speed_1e5_m_s": 3.3, "ballistic_conductance_1e15_S_m2": {"(001)": 0.0363, "(100)": 0.0349, "(010)": 0.0506, "(110)": 0.0484, "(101)": 0.0361, "(011)": 0.0479, "(111)": 0.0467}}, "PBEsol": {"rho_lambda_1e-16_ohm_m2": {"along a": 186.0, "along b": 118.0, "along c": 195.0, "mean": 158.0}, "mean_speed_1e5_m_s": 3.16, "ballistic_conductance_1e15_S_m2": {"(001)": 0.0416, "(100)": 0.0411, "(010)": 0.0556, "(110)": 0.0541, "(101)": 0.0418, "(011)": 0.0534, "(111)": 0.0525}}, "LAK": {"rho_lambda_1e-16_ohm_m2": {"along a": 228.0, "along b": 133.0, "along c": 238.0, "mean": 186.0}, "mean_speed_1e5_m_s": 3.35, "ballistic_conductance_1e15_S_m2": {"(001)": 0.0349, "(100)": 0.0342, "(010)": 0.0491, "(110)": 0.047, "(101)": 0.035, "(011)": 0.0464, "(111)": 0.0453}}, "HSE06": {"rho_lambda_1e-16_ohm_m2": {"along a": 250.0, "along b": 136.0, "along c": 284.0, "mean": 201.0}, "mean_speed_1e5_m_s": 3.95, "ballistic_conductance_1e15_S_m2": {"(001)": 0.0306, "(100)": 0.0314, "(010)": 0.0471, "(110)": 0.0448, "(101)": 0.0309, "(011)": 0.044, "(111)": 0.0427}}, "r²SCAN with spin–orbit coupling": {"rho_lambda_1e-16_ohm_m2": {"along a": 225.0, "along b": 133.0, "along c": 244.0, "mean": 187.0}, "mean_speed_1e5_m_s": 3.2, "ballistic_conductance_1e15_S_m2": {"(001)": 0.0342, "(100)": 0.0344, "(010)": 0.049, "(110)": 0.047, "(101)": 0.0347, "(011)": 0.0463, "(111)": 0.0452}}}, "at_0_K": {"Hall_coefficient_1e-10_m3_C": {"r²SCAN": {"equal_mean_free_paths": {"field along a": -508.0, "field along b": 103.0, "field along c": 99.6, "mean": -102.0}, "equal_relaxation_times": {"field along a": -531.0, "field along b": 102.0, "field along c": 109.0, "mean": -107.0}}, "PBEsol": {"equal_mean_free_paths": {"field along a": -415.0, "field along b": 92.5, "field along c": 83.1, "mean": -79.9}, "equal_relaxation_times": {"field along a": -414.0, "field along b": 87.2, "field along c": 64.5, "mean": -87.6}}, "LAK": {"equal_mean_free_paths": {"field along a": -573.0, "field along b": 111.0, "field along c": 96.2, "mean": -122.0}, "equal_relaxation_times": {"field along a": -609.0, "field along b": 109.0, "field along c": 103.0, "mean": -133.0}}, "HSE06": {"equal_mean_free_paths": {"field along a": -238.0, "field along b": 127.0, "field along c": 99.8, "mean": -3.8}, "equal_relaxation_times": {"field along a": -180.0, "field along b": 124.0, "field along c": 98.2, "mean": 14.1}}, "r²SCAN with spin–orbit coupling": {"equal_mean_free_paths": {"field along a": -558.0, "field along b": 112.0, "field along c": 97.0, "mean": -116.0}, "equal_relaxation_times": {"field along a": -410.0, "field along b": 119.0, "field along c": 119.0, "mean": -57.4}}}, "largest_change_of_a_component_with_finer_meshes_and_sheets_in_r²SCAN": {"equal_mean_free_paths": {"1e-10_m3_C": 0.25, "percent_of_the_largest_component": 0.0}, "equal_relaxation_times": {"1e-10_m3_C": 0.08, "percent_of_the_largest_component": 0.0}}}, "copper_calculated_likewise": {"Hall_coefficient_at_295_K_1e-10_m3_C": {"with_the_phonons'_scattering": {"r²SCAN": -0.399, "PBEsol": -0.389, "RPBE": -0.477}, "equal_mean_free_paths": {"r²SCAN": -0.357, "PBEsol": -0.358, "LAK": -0.35, "HSE06": -0.375}, "equal_relaxation_times": {"r²SCAN": -0.452, "PBEsol": -0.453, "LAK": -0.444, "HSE06": -0.472}}, "transverse_magnetoresistance_at_100_T_nm_percent": {"r²SCAN": 0.027, "PBEsol": 0.027, "LAK": 0.027, "HSE06": 0.028}}, "structure_in_r²SCAN": {"conventional_cell": {"lengths_A": [6.7074, 3.9627, 7.7347], "angles_deg": [90.0, 90.0, 90.0]}, "primitive_vectors_A": [[6.7074, 0.0, 0.0], [0.0, 3.9627, 0.0], [0.0, 0.0, 7.7347]], "fractional_sites": [["Zr", 0.0298, 0.25, 0.1849], ["Zr", 0.4702, 0.75, 0.6849], ["Zr", 0.9702, 0.75, 0.8151], ["Zr", 0.5298, 0.25, 0.3151], ["Pd", 0.1412, 0.25, 0.5614], ["Pd", 0.3588, 0.75, 0.0614], ["Pd", 0.8588, 0.75, 0.4386], ["Pd", 0.6412, 0.25, 0.9386], ["Ge", 0.2522, 0.25, 0.8773], ["Ge", 0.2478, 0.75, 0.3773], ["Ge", 0.7478, 0.75, 0.1227], ["Ge", 0.7522, 0.25, 0.6227]]}, "notes_on_the_results": {"doubts": ["In r²SCAN, PBEsol, LAK, HSE06 and r²SCAN with spin–orbit coupling its Fermi surface is small, so a slight shift of its bands or slight doping could change these values greatly.", "In r²SCAN its bands' parts of the mean Hall coefficient for equal paths nearly cancel, so unequal scattering could change even its sign."]}, "run_times": ["r²SCAN relaxation of the crystal, with a search for lower electronic states, in our DFT code (12 atoms): 357 s on 32 vCPUs (Intel Xeon).", "r²SCAN Fermi sheets at 295 K, with their orbits in a magnetic field, in our DFT code (12 atoms): 86 s on 16 vCPUs (Intel Xeon).", "r²SCAN Fermi sheets at 0 K, with their orbits in a magnetic field, in our DFT code, 2 runs (12 atoms): 31 to 82 s each on 16 vCPUs (AMD EPYC, Intel Xeon).", "PBEsol Fermi sheets at 295 K, with their orbits in a magnetic field, in our DFT code (12 atoms): 130 s on 16 vCPUs (Intel Xeon).", "PBEsol Fermi sheets at 0 K, with their orbits in a magnetic field, in our DFT code (12 atoms): 59 s on 16 vCPUs (Intel Xeon).", "LAK Fermi sheets at 295 K, with their orbits in a magnetic field, in our DFT code (12 atoms): 127 s on 16 vCPUs (Intel Xeon).", "LAK Fermi sheets at 0 K, with their orbits in a magnetic field, in our DFT code (12 atoms): 31 s on 16 vCPUs (AMD EPYC).", "HSE06 Fermi sheets at 295 K, with their orbits in a magnetic field, in our DFT code (12 atoms): 319 s on 16 vCPUs (AMD EPYC 9755).", "HSE06 Fermi sheets at 0 K, with their orbits in a magnetic field, in our DFT code (12 atoms): 127 s on 16 vCPUs (Intel Xeon).", "r²SCAN with spin–orbit coupling Fermi sheets at 295 K, with their orbits in a magnetic field, in our DFT code (12 atoms): 503 s on 16 vCPUs (AMD EPYC).", "r²SCAN with spin–orbit coupling Fermi sheets at 0 K, with their orbits in a magnetic field, in our DFT code (12 atoms): 149 s on 16 vCPUs (Intel Xeon)."]}